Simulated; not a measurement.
{"material": "NbGe₂ on AlGaAs₂(001)", "family": "semiconductors under one contact", "design": {"semiconductor": "AlGaAs2", "face": "(001)", "contact": "NbGe2"}, "name": "NbGe₂ on AlGaAs₂(001)", "semiconductor": "AlGaAs2", "semiconductor_face": "(001)", "contact": "NbGe2", "contact_structure": "CrSi₂ type", "contact_space_group": "P6_222", "spin": "none, so any magnetic order is left out", "terminating_element": null, "segregated_element": null, "method": "Periodic cells of alternating semiconductor and contact, each with two interfaces and its own orientation of the contact, which takes the strain. The learned potential PET-MAD chose each cell's endings and arrangement. Our DFT code then relaxed all but the semiconductor's middle in r²SCAN (PAW, 480 eV). A barrier joins r²SCAN's Fermi level to the bulk's HSE06 band edges through the electrostatic potential in that middle, with spin–orbit coupling in the valence edge. It and the interface energy are means of the cell's two interfaces. The interface energy is against the bulk semiconductor and the strained contact, whose strain energy is the learned potential's, at the chemical potentials given, which are in the middle of any range that is left free, and against the pure element for any added atoms. That with no reservoir has each cell at the potentials that favour it least, of those that the two crystals allow with the difference between the two mixed elements held as given. A relaxation has settled once its forces are under 0.12 eV/Å and the next step promises under 0.03 eV, or once they are under 0.35 eV/Å and two steps have gained under 0.03 eV.", "check_against_measurements": {"summary": "The calculated electron barriers were compared with 84 published values, for cleanly laid metals and a few silicides on 16 semiconductors, and their difference between two semiconductors under one contact was 0.42 eV off (root mean square), or 0.38 eV without two partly finished cases. Diamond, SiC, GaN and ZnO were then set aside, as their barriers had been 0.6 to 1.2 eV off in separate checks of changing the contact, and on the other eleven it was 0.30 eV off, against 0.58 eV for predicting none, with barriers that were 0.16 eV too low on average, and nearly 0.4 eV on ZnS, ZnTe and CdTe. The difference between two contacts on one III–V crystal was worse than predicting none, and so was that between two nitrides or other such compounds on Si or Ge. On Ge, counting a later comparison, six of the seven contacts that were calculated under 0.35 eV measure 0.49 to 0.60. The ordered alloys, InAs, GaSb, AlSb, AlP, BP, BAs, BeTe, CdSe, the polar faces of CdS, compound contacts on any of these but Si and Ge, hole barriers, interface energies and the effect of changing the face are unchecked.", "properties": {"electron barrier": {"bar": "missed, with an error in a change of 0.42 eV, against a bar of 0.40 and 1.50 for predicting no change, once two partly finished cases are counted", "least_change_taken_as_resolved": "0.45 eV"}}, "failed": {"a barrier's change between two contacts on one III–V crystal": "an error in a change of 0.22 eV, against a bar of 0.40 and 0.17 for predicting no change", "a barrier's change between two nitrides or other such compounds on Si or Ge": "an error in a change of 0.36 eV, against a bar of 0.40 and 0.26 for predicting no change"}}, "notes": ["arsenic's chemical potential is against its layers as r²SCAN relaxed them, which lie much further apart than in grey arsenic", "every interface is clean and at 0 K; the search lets the outer 3 to 4 Å of each crystal mix, which for a reactive metal can take up most or all of the contact, as that may be only 11 Å thick", "the search is short and can miss the lowest arrangement, and the barriers have no image lowering or band bending", "the k-mesh is shifted to leave out the zone's centre, so states at a band's very edge aren't sampled; a negative barrier means that the Fermi level lies in the band, and its size is rough", "VASP supplied the band edges' small steps from the k-mesh to the true extrema, and the spin–orbit shift", "the two mixed elements' chemical potentials differ as the energies of formation of AlAs and GaAs do, or as nearly as the contact allows", "AlGaAs₂ is an ordered crystal, which stands for the alloy with equal parts", "a parent compound's calculated gap is 0.2 to 0.4 eV too narrow, so this crystal's is probably narrower than the real alloy's"], "caution": "Some of these results are doubtful; see the notes after them.", "electron_barrier_eV": 1.07, "hole_barrier_eV": 0.67, "hse06_band_gap_eV": 1.74, "interface_energy_J_per_m2": 1.16, "interface_energy_with_no_reservoir_J_per_m2": 1.54, "values_are": "means over the cells", "cells_without_a_result": 0, "barrier_standard_error_eV": 0.19, "barrier_standard_error_is": "from these cells' scatter", "chemical_potentials_against_the_elements_eV": {"Al": -0.79, "Ga": -0.45, "As": -0.45, "Nb": -0.49, "Ge": -0.25}, "cells": [{"contact_face": "(10-10)", "contact_strains_percent": [0.7, -5.1], "area_angstrom2": 96.7, "formula": "Al25As54Ga24Ge59Nb33", "electron_barrier_eV": 0.87, "hole_barrier_eV": 0.87, "interface_energy_J_per_m2": 1.13, "rough_electron_barriers_at_the_semiconductors_upper_and_lower_faces_from_the_field_in_its_middle_eV": [1.02, 0.73], "k_mesh": [4, 2, 1], "largest_force_eV_per_angstrom": 0.057, "relaxation_settled": true, "thickest_mixed_layer_angstrom": 1.0, "contact_atoms": 92, "contact_atoms_over_3.6_angstrom_from_the_semiconductors": 57, "structure_from_the_learned_potential": {"lattice_angstrom": [[8.029, 0.0, 0.0], [0.0, 12.044, 0.0], [-2.661, 2.021, 39.421]], "species": ["Nb", "Nb", "Nb", "Ge", "Ge", "Ge", "Ge", "Ge", "Ge", "Ge", "Ge", "Ge", "Nb", "Nb", "Nb", "Nb", "Nb", "Nb", "Al", "Ge", "As", "As", "Ge", "As", "As", "As", "As", "Al", "Al", "Al", "Al", "Al", "Al", "As", "As", "As", "As", "As", "As", "Ga", "Ga", "Ga", "Ga", "Ga", "Ga", "As", "As", "As", "As", "As", "As", "Al", "Al", "Al", "Al", "Al", "Al", "As", "As", "As", "As", "As", "As", "Ga", "Ga", "Ga", "Ga", "Ga", "Ga", "As", "As", "As", "As", "As", "As", "Al", "Al", "Al", "Al", "Al", "Al", "As", "As", "As", "As", "As", "As", "Ga", "Ga", "Ga", "Ga", "Ga", "Ga", "As", "As", "As", "As", "As", "As", "Al", "Al", "Al", "Al", "Al", "Al", "As", "As", "As", "As", "As", "As", "Ga", "Ga", "Ga", "Ga", "Ga", "Ga", "As", "As", "As", "As", "As", "As", "Ge", "Ge", "Ge", "Nb", "Nb", "Nb", "Nb", "Nb", "Nb", "Ge", "Ge", "Ge", "Ge", "Ge", "Ge", "Ge", "Ge", "Ge", "Nb", "Nb", "Nb", "Ge", "Ge", "Ge", "Ge", "Ge", "Ge", "Ge", "Ge", "Ge", "Nb", "Nb", "Nb", "Nb", "Nb", "Nb", "Ge", "Ge", "Ge", "Ge", "Ge", "Ge", "Ge", "Ge", "Ge", "Nb", "Nb", "Nb", "Ge", "Ge", "Ge", "Ge", "Ge", "Ge", "Ge", "Ge", "Ge", "Nb", "Nb", "Nb", "Nb", "Nb", "Nb", "Ge", "Ge", "Ge", "Ge", "Ge", "Ge", "Ge", "Ge", "Ge"], "cartesian_positions_angstrom": [[6.067, 3.999, -15.322], [0.69, 8.005, -15.298], [3.362, 12.02, -15.242], [5.813, 11.744, -14.508], [0.903, 0.279, -14.486], [3.157, 7.695, -14.495], [6.29, 8.3, -14.481], [3.645, 4.303, -14.437], [0.44, 3.687, -14.345], [1.99, 9.986, -13.812], [4.771, 2.078, -13.751], [7.361, 5.948, -13.722], [1.89, 5.661, -13.071], [4.514, 9.542, -13.05], [7.208, 1.565, -13.015], [7.507, 10.499, -13.02], [2.251, 2.317, -12.995], [4.885, 6.402, -12.99], [0.568, 8.024, -12.491], [3.494, 11.994, -12.416], [3.474, 4.169, -11.469], [6.167, 4.003, -11.407], [0.68, 3.998, -11.392], [6.304, 8.165, -11.396], [2.806, 7.878, -11.383], [1.166, 0.078, -11.364], [5.844, 12.004, -11.344], [1.958, 9.993, -10.099], [1.816, 2.146, -10.012], [2.216, 5.86, -9.983], [6.138, 6.036, -9.908], [5.963, 2.043, -9.857], [6.008, 10.049, -9.831], [3.877, 2.003, -8.584], [3.93, 10.059, -8.56], [0.157, 6.049, -8.565], [0.036, 10.019, -8.523], [4.14, 6.025, -8.469], [7.957, 2.01, -8.449], [3.964, 0.023, -7.118], [4.02, 8.051, -7.09], [0.038, 8.018, -7.09], [4.033, 3.994, -7.095], [8.034, 4.045, -7.086], [-0.008, 12.032, -7.069], [5.986, -0.007, -5.693], [6.031, 4.013, -5.669], [6.042, 8.036, -5.687], [1.995, -0.001, -5.661], [2.02, 4.018, -5.678], [2.027, 8.03, -5.662], [6.022, 10.037, -4.256], [6.022, 2.007, -4.256], [6.022, 6.022, -4.256], [2.007, 10.037, -4.256], [2.007, 2.007, -4.256], [2.007, 6.022, -4.256], [0.0, 10.037, -2.844], [0.0, 2.007, -2.844], [0.0, 6.022, -2.844], [4.015, 10.037, -2.844], [4.015, 2.007, -2.844], [4.015, 6.022, -2.844], [0.0, 0.0, -1.422], [8.029, 4.015, -1.422], [8.029, 8.029, -1.422], [4.015, 12.044, -1.422], [4.015, 4.015, -1.422], [4.015, 8.029, -1.422], [6.022, 0.0, 0.0], [6.022, 4.015, 0.0], [6.022, 8.029, 0.0], [2.007, 0.0, 0.0], [2.007, 4.015, 0.0], [2.007, 8.029, 0.0], [6.022, 10.037, 1.411], [6.022, 2.007, 1.411], [6.022, 6.022, 1.411], [2.007, 10.037, 1.411], [2.007, 2.007, 1.411], [2.007, 6.022, 1.411], [0.0, 10.037, 2.822], [0.0, 2.007, 2.822], [0.0, 6.022, 2.822], [4.015, 10.037, 2.822], [4.015, 2.007, 2.822], [4.015, 6.022, 2.822], [0.0, 0.0, 4.245], [8.029, 4.015, 4.245], [8.029, 8.029, 4.245], [4.015, 12.044, 4.245], [4.015, 4.015, 4.245], [4.015, 8.029, 4.245], [6.024, -0.002, 5.695], [6.021, 4.009, 5.698], [6.021, 8.026, 5.695], [1.999, -0.047, 5.643], [2.009, 4.011, 5.665], [2.016, 8.073, 5.644], [2.057, 6.075, 7.008], [1.962, 1.948, 7.011], [6.026, 6.014, 7.123], [6.016, 10.034, 7.116], [2.006, 10.036, 7.119], [6.016, 2.006, 7.127], [0.084, 6.067, 8.423], [3.931, 1.935, 8.436], [3.99, 6.018, 8.522], [8.029, 10.038, 8.556], [4.005, 10.018, 8.566], [0.028, 2.001, 8.525], [0.772, 4.068, 9.654], [3.27, 3.946, 9.656], [8.071, 7.995, 9.937], [3.959, 12.05, 9.961], [3.995, 8.01, 9.989], [8.034, 12.042, 9.978], [6.052, 7.728, 11.344], [1.938, 8.18, 11.577], [5.986, 0.286, 11.358], [2.042, 11.857, 11.616], [4.387, 3.484, 11.802], [-0.302, 4.542, 11.81], [6.084, 10.026, 12.49], [0.745, 2.221, 12.605], [3.345, 5.789, 12.602], [6.27, 2.339, 13.254], [5.851, 5.682, 13.256], [0.644, 9.764, 13.368], [3.126, 1.712, 13.405], [3.472, 10.319, 13.377], [0.975, 6.307, 13.408], [7.456, 0.017, 14.034], [4.679, 8.012, 14.031], [2.053, 4.008, 14.187], [7.184, 7.738, 14.612], [2.272, 8.34, 14.828], [4.951, 0.291, 14.626], [7.598, 4.343, 14.799], [4.535, 3.681, 14.803], [1.835, 11.729, 14.838], [6.066, 10.034, 15.408], [3.396, 6.011, 15.521], [0.7, 2.014, 15.523], [0.506, 9.719, 16.216], [3.219, 1.692, 16.206], [5.881, 5.736, 16.219], [0.881, 6.333, 16.21], [3.598, 10.342, 16.221], [6.25, 2.285, 16.223], [4.739, 8.036, 16.838], [7.392, -0.021, 16.839], [2.049, 4.01, 16.902], [1.848, 11.708, 17.685], [4.535, 3.677, 17.69], [7.202, 7.704, 17.689], [2.252, 8.356, 17.686], [4.926, 0.316, 17.687], [7.593, 4.343, 17.692], [3.396, 6.023, 18.396], [6.066, 10.032, 18.405], [0.709, 1.998, 18.398], [3.607, 10.36, 19.152], [6.288, 2.328, 19.156], [0.933, 6.348, 19.153], [0.497, 9.704, 19.153], [3.17, 1.671, 19.155], [5.846, 5.688, 19.165], [4.724, 8.025, 19.83], [7.403, -0.007, 19.829], [2.05, 4.009, 19.826], [1.847, 11.74, 20.586], [4.526, 3.708, 20.58], [7.206, 7.728, 20.573], [2.254, 8.32, 20.587], [4.926, 0.293, 20.578], [7.611, 4.302, 20.587], [6.064, 10.028, 21.251], [0.711, 2.0, 21.255], [3.389, 6.011, 21.256], [3.188, 1.67, 22.028], [5.877, 5.677, 22.019], [0.516, 9.698, 22.034], [3.58, 10.367, 22.028], [6.261, 2.333, 22.034], [0.904, 6.346, 22.02], [4.74, 8.02, 22.792], [7.401, -0.003, 22.798], [2.04, 4.004, 22.807], [4.936, 0.333, 23.522], [7.618, 4.361, 23.553], [2.274, 8.355, 23.513], [1.83, 11.699, 23.533], [4.519, 3.687, 23.515], [7.183, 7.662, 23.533]]}, "structure_relaxed_in_r2scan": {"lattice_angstrom": [[8.029, 0.0, 0.0], [0.0, 12.044, 0.0], [-2.663, 2.037, 39.423]], "species": ["Nb", "Nb", "Nb", "Ge", "Ge", "Ge", "Ge", "Ge", "Ge", "Ge", "Ge", "Ge", "Nb", "Nb", "Nb", "Nb", "Nb", "Nb", "Al", "Ge", "As", "As", "Ge", "As", "As", "As", "As", "Al", "Al", "Al", "Al", "Al", "Al", "As", "As", "As", "As", "As", "As", "Ga", "Ga", "Ga", "Ga", "Ga", "Ga", "As", "As", "As", "As", "As", "As", "Al", "Al", "Al", "Al", "Al", "Al", "As", "As", "As", "As", "As", "As", "Ga", "Ga", "Ga", "Ga", "Ga", "Ga", "As", "As", "As", "As", "As", "As", "Al", "Al", "Al", "Al", "Al", "Al", "As", "As", "As", "As", "As", "As", "Ga", "Ga", "Ga", "Ga", "Ga", "Ga", "As", "As", "As", "As", "As", "As", "Al", "Al", "Al", "Al", "Al", "Al", "As", "As", "As", "As", "As", "As", "Ga", "Ga", "Ga", "Ga", "Ga", "Ga", "As", "As", "As", "As", "As", "As", "Ge", "Ge", "Ge", "Nb", "Nb", "Nb", "Nb", "Nb", "Nb", "Ge", "Ge", "Ge", "Ge", "Ge", "Ge", "Ge", "Ge", "Ge", "Nb", "Nb", "Nb", "Ge", "Ge", "Ge", "Ge", "Ge", "Ge", "Ge", "Ge", "Ge", "Nb", "Nb", "Nb", "Nb", "Nb", "Nb", "Ge", "Ge", "Ge", "Ge", "Ge", "Ge", "Ge", "Ge", "Ge", "Nb", "Nb", "Nb", "Ge", "Ge", "Ge", "Ge", "Ge", "Ge", "Ge", "Ge", "Ge", "Nb", "Nb", "Nb", "Nb", "Nb", "Nb", "Ge", "Ge", "Ge", "Ge", "Ge", "Ge", "Ge", "Ge", "Ge"], "cartesian_positions_angstrom": [[6.07, 3.984, -15.375], [0.7, 7.981, -15.346], [3.368, 12.035, -15.28], [5.829, 11.752, -14.519], [0.908, 0.249, -14.486], [3.17, 7.685, -14.469], [6.28, 8.29, -14.486], [3.636, 4.275, -14.469], [0.468, 3.675, -14.407], [1.978, 9.964, -13.853], [4.803, 2.072, -13.816], [7.369, 5.947, -13.827], [1.895, 5.657, -13.1], [4.527, 9.531, -13.022], [7.245, 1.559, -13.023], [7.485, 10.516, -13.013], [2.261, 2.293, -13.036], [4.911, 6.309, -12.985], [0.543, 8.029, -12.516], [3.466, 11.959, -12.465], [3.511, 4.202, -11.551], [6.222, 4.004, -11.448], [0.679, 3.943, -11.5], [6.284, 8.171, -11.372], [2.734, 7.984, -11.33], [1.205, -0.005, -11.324], [5.833, 11.967, -11.336], [1.975, 10.002, -9.989], [1.803, 2.121, -10.036], [2.213, 5.854, -10.052], [6.151, 6.017, -9.927], [5.918, 2.063, -9.908], [6.021, 10.037, -9.79], [3.858, 2.013, -8.587], [3.955, 10.056, -8.5], [0.169, 6.038, -8.58], [0.033, 10.023, -8.466], [4.123, 6.019, -8.502], [7.93, 2.007, -8.481], [3.976, 0.035, -7.107], [4.03, 8.024, -7.086], [0.038, 7.998, -7.084], [4.028, 4.004, -7.105], [8.029, 4.041, -7.108], [-0.017, 12.052, -7.063], [5.988, 0.002, -5.678], [6.028, 4.014, -5.676], [6.045, 8.028, -5.678], [1.994, 0.006, -5.662], [2.012, 4.017, -5.686], [2.031, 8.026, -5.661], [6.022, 10.037, -4.256], [6.022, 2.007, -4.256], [6.022, 6.022, -4.256], [2.007, 10.037, -4.256], [2.007, 2.007, -4.256], [2.007, 6.022, -4.256], [0.0, 10.037, -2.844], [0.0, 2.007, -2.844], [0.0, 6.022, -2.844], [4.015, 10.037, -2.844], [4.015, 2.007, -2.844], [4.015, 6.022, -2.844], [0.0, 0.0, -1.422], [8.029, 4.015, -1.422], [8.029, 8.029, -1.422], [4.015, 12.044, -1.422], [4.015, 4.015, -1.422], [4.015, 8.029, -1.422], [6.022, 0.0, 0.0], [6.022, 4.015, 0.0], [6.022, 8.029, 0.0], [2.007, 0.0, 0.0], [2.007, 4.015, 0.0], [2.007, 8.029, 0.0], [6.022, 10.037, 1.411], [6.022, 2.007, 1.411], [6.022, 6.022, 1.411], [2.007, 10.037, 1.411], [2.007, 2.007, 1.411], [2.007, 6.022, 1.411], [0.0, 10.037, 2.822], [0.0, 2.007, 2.822], [0.0, 6.022, 2.822], [4.015, 10.037, 2.822], [4.015, 2.007, 2.822], [4.015, 6.022, 2.822], [0.0, 0.0, 4.245], [8.029, 4.015, 4.245], [8.029, 8.029, 4.245], [4.015, 12.044, 4.245], [4.015, 4.015, 4.245], [4.015, 8.029, 4.245], [6.022, 0.002, 5.684], [6.02, 4.011, 5.684], [6.02, 8.025, 5.686], [2.0, -0.045, 5.638], [2.007, 4.011, 5.657], [2.014, 8.072, 5.639], [2.045, 6.072, 7.012], [1.966, 1.95, 7.017], [6.013, 6.014, 7.118], [6.014, 10.037, 7.114], [2.003, 10.036, 7.119], [6.024, 2.008, 7.124], [0.06, 6.046, 8.413], [3.947, 1.966, 8.425], [3.983, 6.027, 8.522], [8.025, 10.05, 8.556], [4.004, 10.015, 8.565], [0.026, 1.998, 8.528], [0.773, 4.058, 9.683], [3.259, 3.965, 9.69], [8.044, 7.988, 9.906], [3.972, 12.069, 9.929], [3.962, 8.011, 10.014], [8.048, 12.049, 10.008], [6.041, 7.705, 11.343], [1.912, 8.198, 11.562], [5.974, 0.304, 11.367], [2.055, 11.85, 11.605], [4.368, 3.523, 11.841], [-0.275, 4.512, 11.849], [6.094, 10.02, 12.496], [0.733, 2.196, 12.663], [3.366, 5.811, 12.666], [6.244, 2.347, 13.269], [5.882, 5.673, 13.273], [0.62, 9.738, 13.379], [3.128, 1.696, 13.408], [3.499, 10.359, 13.377], [0.98, 6.323, 13.402], [7.443, 0.017, 14.079], [4.692, 8.015, 14.084], [2.054, 4.01, 14.164], [7.179, 7.712, 14.651], [2.299, 8.368, 14.827], [4.961, 0.314, 14.671], [7.612, 4.337, 14.816], [4.525, 3.687, 14.818], [1.81, 11.704, 14.842], [6.073, 10.033, 15.409], [3.388, 6.014, 15.54], [0.718, 2.011, 15.538], [0.52, 9.715, 16.204], [3.222, 1.679, 16.192], [5.89, 5.733, 16.191], [0.884, 6.35, 16.188], [3.59, 10.352, 16.203], [6.248, 2.29, 16.195], [4.745, 8.049, 16.86], [7.397, -0.025, 16.863], [2.05, 4.012, 16.916], [1.851, 11.717, 17.69], [4.54, 3.681, 17.696], [7.204, 7.704, 17.69], [2.259, 8.349, 17.686], [4.935, 0.323, 17.689], [7.596, 4.341, 17.697], [3.396, 6.02, 18.387], [6.068, 10.035, 18.401], [0.712, 2.001, 18.395], [3.61, 10.374, 19.156], [6.293, 2.334, 19.158], [0.936, 6.358, 19.152], [0.497, 9.693, 19.156], [3.172, 1.666, 19.157], [5.845, 5.688, 19.158], [4.724, 8.033, 19.804], [7.412, -0.009, 19.815], [2.054, 4.012, 19.814], [1.859, 11.737, 20.582], [4.536, 3.703, 20.573], [7.207, 7.72, 20.568], [2.246, 8.33, 20.58], [4.927, 0.303, 20.572], [7.607, 4.315, 20.581], [6.063, 10.036, 21.222], [0.722, 2.003, 21.238], [3.391, 6.016, 21.218], [3.191, 1.664, 22.041], [5.856, 5.678, 22.042], [0.506, 9.708, 22.049], [3.589, 10.368, 22.053], [6.282, 2.339, 22.041], [0.93, 6.351, 22.038], [4.73, 8.027, 22.751], [7.407, 0.001, 22.763], [2.054, 4.002, 22.766], [4.94, 0.344, 23.533], [7.621, 4.368, 23.53], [2.268, 8.373, 23.524], [1.828, 11.7, 23.55], [4.526, 3.671, 23.516], [7.189, 7.667, 23.506]]}}, {"contact_face": "(10-10)", "contact_strains_percent": [0.7, -5.1], "area_angstrom2": 96.7, "formula": "Al23As54Ga24Ge58Nb33", "electron_barrier_eV": 1.26, "hole_barrier_eV": 0.48, "interface_energy_J_per_m2": 1.2, "rough_electron_barriers_at_the_semiconductors_upper_and_lower_faces_from_the_field_in_its_middle_eV": [1.12, 1.4], "k_mesh": [4, 2, 1], "largest_force_eV_per_angstrom": 0.049, "relaxation_settled": true, "thickest_mixed_layer_angstrom": 0.0, "contact_atoms": 91, "contact_atoms_over_3.6_angstrom_from_the_semiconductors": 58, "structure_from_the_learned_potential": {"lattice_angstrom": [[8.029, 0.0, 0.0], [0.0, 12.044, 0.0], [-0.449, -1.937, 39.297]], "species": ["Nb", "Nb", "Nb", "Ge", "Ge", "Ge", "Ge", "Ge", "Ge", "Ge", "Ge", "Ge", "Nb", "Nb", "Nb", "Nb", "Nb", "Nb", "Ge", "Ge", "As", "As", "As", "As", "As", "As", "Al", "Al", "Al", "Al", "Al", "As", "As", "As", "As", "As", "As", "Ga", "Ga", "Ga", "Ga", "Ga", "Ga", "As", "As", "As", "As", "As", "As", "Al", "Al", "Al", "Al", "Al", "Al", "As", "As", "As", "As", "As", "As", "Ga", "Ga", "Ga", "Ga", "Ga", "Ga", "As", "As", "As", "As", "As", "As", "Al", "Al", "Al", "Al", "Al", "Al", "As", "As", "As", "As", "As", "As", "Ga", "Ga", "Ga", "Ga", "Ga", "Ga", "As", "As", "As", "As", "As", "As", "Al", "Al", "Al", "Al", "Al", "Al", "As", "As", "As", "As", "As", "As", "Ga", "Ga", "Ga", "Ga", "Ga", "Ga", "As", "As", "As", "As", "As", "As", "Ge", "Ge", "Ge", "Nb", "Nb", "Nb", "Nb", "Nb", "Nb", "Ge", "Ge", "Ge", "Ge", "Ge", "Ge", "Ge", "Ge", "Nb", "Nb", "Nb", "Ge", "Ge", "Ge", "Ge", "Ge", "Ge", "Ge", "Ge", "Ge", "Nb", "Nb", "Nb", "Nb", "Nb", "Nb", "Ge", "Ge", "Ge", "Ge", "Ge", "Ge", "Ge", "Ge", "Ge", "Nb", "Nb", "Nb", "Ge", "Ge", "Ge", "Ge", "Ge", "Ge", "Ge", "Ge", "Ge", "Nb", "Nb", "Nb", "Nb", "Nb", "Nb", "Ge", "Ge", "Ge", "Ge", "Ge", "Ge", "Ge", "Ge", "Ge"], "cartesian_positions_angstrom": [[7.875, 1.886, -15.093], [2.518, 9.921, -15.056], [5.204, 5.902, -15.023], [1.407, 7.569, -14.409], [0.962, 4.198, -14.378], [6.771, 11.621, -14.354], [4.172, 3.561, -14.347], [6.309, 8.252, -14.361], [3.539, 0.193, -14.315], [3.838, 7.934, -13.528], [6.703, 3.706, -13.35], [1.045, 0.048, -13.301], [2.693, 5.581, -12.968], [5.01, 10.249, -12.911], [5.324, 1.469, -12.879], [2.402, 2.311, -12.878], [7.695, 6.239, -12.878], [0.055, 9.589, -12.868], [5.178, 5.702, -12.184], [2.526, 10.01, -12.088], [1.508, 7.562, -11.502], [6.734, 11.656, -11.405], [1.032, 4.233, -11.383], [4.248, 3.446, -11.358], [6.269, 8.41, -11.356], [3.492, 0.328, -11.338], [5.868, 1.731, -10.066], [2.005, 2.111, -10.045], [6.118, 6.41, -9.882], [2.002, 5.928, -9.775], [6.122, 10.136, -9.473], [7.955, 1.951, -8.659], [3.853, 10.041, -8.634], [0.314, 10.021, -8.56], [4.082, 6.075, -8.511], [3.959, 1.955, -8.474], [-0.006, 6.082, -8.389], [8.015, 11.963, -7.137], [7.992, 3.949, -7.148], [4.034, 8.158, -7.104], [3.972, 11.933, -7.084], [4.053, 4.004, -7.108], [8.05, 8.174, -7.026], [6.01, 0.007, -5.675], [6.033, 4.004, -5.664], [6.022, 8.031, -5.642], [1.973, 0.008, -5.65], [2.0, 4.01, -5.713], [2.045, 8.026, -5.636], [6.022, 10.037, -4.256], [6.022, 2.007, -4.256], [6.022, 6.022, -4.256], [2.007, 10.037, -4.256], [2.007, 2.007, -4.256], [2.007, 6.022, -4.256], [0.0, 10.037, -2.844], [0.0, 2.007, -2.844], [0.0, 6.022, -2.844], [4.015, 10.037, -2.844], [4.015, 2.007, -2.844], [4.015, 6.022, -2.844], [0.0, 0.0, -1.422], [8.029, 4.015, -1.422], [8.029, 8.029, -1.422], [4.015, 12.044, -1.422], [4.015, 4.015, -1.422], [4.015, 8.029, -1.422], [6.022, 0.0, 0.0], [6.022, 4.015, 0.0], [6.022, 8.029, 0.0], [2.007, 0.0, 0.0], [2.007, 4.015, 0.0], [2.007, 8.029, 0.0], [6.022, 10.037, 1.411], [6.022, 2.007, 1.411], [6.022, 6.022, 1.411], [2.007, 10.037, 1.411], [2.007, 2.007, 1.411], [2.007, 6.022, 1.411], [0.0, 10.037, 2.822], [0.0, 2.007, 2.822], [0.0, 6.022, 2.822], [4.015, 10.037, 2.822], [4.015, 2.007, 2.822], [4.015, 6.022, 2.822], [0.0, 0.0, 4.245], [8.029, 4.015, 4.245], [8.029, 8.029, 4.245], [4.015, 12.044, 4.245], [4.015, 4.015, 4.245], [4.015, 8.029, 4.245], [6.026, 0.05, 5.657], [6.017, 3.953, 5.655], [6.021, 8.029, 5.696], [2.01, 0.029, 5.693], [2.01, 3.974, 5.691], [2.009, 8.03, 5.642], [1.974, 6.026, 7.027], [2.051, 10.028, 7.041], [5.97, 5.944, 7.037], [6.07, 10.111, 7.051], [6.018, 2.0, 7.166], [2.011, 2.0, 7.191], [8.0, 5.914, 8.404], [4.046, 10.13, 8.443], [0.076, 10.027, 8.455], [3.941, 6.02, 8.449], [8.012, 1.954, 8.645], [4.032, 2.036, 8.658], [7.29, 7.963, 9.484], [4.788, 8.066, 9.486], [7.977, 4.03, 9.997], [3.878, 4.121, 10.018], [0.115, 11.924, 10.025], [4.061, 12.016, 10.046], [5.92, 4.648, 11.296], [6.13, 11.402, 11.356], [1.861, 4.05, 11.551], [2.13, 11.994, 11.61], [7.648, 7.768, 11.881], [4.512, 8.213, 11.891], [2.064, 7.992, 12.746], [5.51, 3.146, 13.103], [6.602, 0.896, 13.127], [0.759, 2.372, 13.333], [5.94, 6.424, 13.38], [6.225, 9.546, 13.386], [3.442, 1.534, 13.364], [3.157, 10.266, 13.42], [0.978, 5.718, 13.42], [0.655, 10.111, 13.961], [3.481, 5.886, 13.979], [7.242, 4.223, 14.649], [4.948, 11.728, 14.664], [2.365, 3.697, 14.792], [1.799, 0.23, 14.814], [7.658, 7.741, 14.852], [4.517, 8.235, 14.86], [2.071, 7.983, 15.624], [7.385, 11.961, 15.605], [4.797, 4.011, 15.61], [0.491, 2.298, 16.138], [3.182, 10.327, 16.203], [5.911, 6.315, 16.221], [3.67, 1.625, 16.152], [6.275, 9.65, 16.228], [0.966, 5.638, 16.208], [3.424, 5.973, 16.928], [6.096, 1.961, 16.888], [0.73, 9.993, 16.93], [2.254, 3.625, 17.691], [4.945, 11.663, 17.706], [7.628, 7.649, 17.735], [7.232, 4.304, 17.711], [1.895, 0.298, 17.695], [4.55, 8.318, 17.737], [4.743, 3.963, 18.47], [7.433, 11.998, 18.467], [2.074, 7.983, 18.491], [0.947, 5.677, 19.147], [3.619, 1.669, 19.135], [6.293, 9.696, 19.16], [0.529, 2.249, 19.133], [3.204, 10.287, 19.155], [5.883, 6.268, 19.161], [3.412, 5.975, 19.916], [6.088, 1.962, 19.889], [0.731, 9.991, 19.915], [7.21, 4.295, 20.57], [1.852, 0.283, 20.569], [4.532, 8.311, 20.582], [2.292, 3.634, 20.569], [4.971, 11.669, 20.572], [7.647, 7.649, 20.588], [2.073, 7.977, 21.346], [4.756, 3.967, 21.329], [7.427, 12.0, 21.343], [0.929, 5.638, 22.046], [3.614, 1.635, 22.024], [6.288, 9.66, 22.044], [5.892, 6.305, 22.059], [0.532, 2.293, 22.036], [3.21, 10.318, 22.029], [3.414, 5.975, 22.902], [6.08, 1.947, 22.913], [0.74, 9.999, 22.909], [7.62, 7.703, 23.527], [2.285, 3.656, 23.497], [4.926, 11.668, 23.519], [7.218, 4.245, 23.515], [1.894, 0.265, 23.516], [4.546, 8.298, 23.52]]}, "structure_relaxed_in_r2scan": {"lattice_angstrom": [[8.029, 0.0, 0.0], [0.0, 12.044, 0.0], [-0.474, -1.92, 39.322]], "species": ["Nb", "Nb", "Nb", "Ge", "Ge", "Ge", "Ge", "Ge", "Ge", "Ge", "Ge", "Ge", "Nb", "Nb", "Nb", "Nb", "Nb", "Nb", "Ge", "Ge", "As", "As", "As", "As", "As", "As", "Al", "Al", "Al", "Al", "Al", "As", "As", "As", "As", "As", "As", "Ga", "Ga", "Ga", "Ga", "Ga", "Ga", "As", "As", "As", "As", "As", "As", "Al", "Al", "Al", "Al", "Al", "Al", "As", "As", "As", "As", "As", "As", "Ga", "Ga", "Ga", "Ga", "Ga", "Ga", "As", "As", "As", "As", "As", "As", "Al", "Al", "Al", "Al", "Al", "Al", "As", "As", "As", "As", "As", "As", "Ga", "Ga", "Ga", "Ga", "Ga", "Ga", "As", "As", "As", "As", "As", "As", "Al", "Al", "Al", "Al", "Al", "Al", "As", "As", "As", "As", "As", "As", "Ga", "Ga", "Ga", "Ga", "Ga", "Ga", "As", "As", "As", "As", "As", "As", "Ge", "Ge", "Ge", "Nb", "Nb", "Nb", "Nb", "Nb", "Nb", "Ge", "Ge", "Ge", "Ge", "Ge", "Ge", "Ge", "Ge", "Nb", "Nb", "Nb", "Ge", "Ge", "Ge", "Ge", "Ge", "Ge", "Ge", "Ge", "Ge", "Nb", "Nb", "Nb", "Nb", "Nb", "Nb", "Ge", "Ge", "Ge", "Ge", "Ge", "Ge", "Ge", "Ge", "Ge", "Nb", "Nb", "Nb", "Ge", "Ge", "Ge", "Ge", "Ge", "Ge", "Ge", "Ge", "Ge", "Nb", "Nb", "Nb", "Nb", "Nb", "Nb", "Ge", "Ge", "Ge", "Ge", "Ge", "Ge", "Ge", "Ge", "Ge"], "cartesian_positions_angstrom": [[7.891, 1.879, -15.117], [2.53, 9.901, -15.072], [5.232, 5.903, -15.03], [1.448, 7.556, -14.416], [0.98, 4.199, -14.394], [6.775, 11.596, -14.388], [4.18, 3.558, -14.38], [6.324, 8.255, -14.366], [3.557, 0.182, -14.34], [3.873, 7.922, -13.558], [6.681, 3.694, -13.458], [1.07, 0.059, -13.414], [2.746, 5.548, -13.01], [5.02, 10.282, -12.936], [5.295, 1.426, -12.893], [2.457, 2.33, -12.902], [7.728, 6.217, -12.907], [0.065, 9.583, -12.894], [5.244, 5.681, -12.21], [2.521, 10.01, -12.148], [1.53, 7.54, -11.547], [6.76, 11.674, -11.402], [1.073, 4.257, -11.388], [4.305, 3.405, -11.313], [6.243, 8.452, -11.358], [3.42, 0.34, -11.29], [5.874, 1.68, -10.023], [2.016, 2.156, -10.002], [6.08, 6.405, -9.908], [1.967, 5.954, -9.758], [6.103, 10.179, -9.46], [7.962, 1.952, -8.652], [3.818, 10.054, -8.655], [0.311, 10.006, -8.581], [4.059, 6.072, -8.511], [3.964, 1.952, -8.433], [-0.048, 6.088, -8.394], [8.018, 11.94, -7.141], [7.985, 3.96, -7.144], [4.019, 8.168, -7.112], [3.964, 11.904, -7.07], [4.051, 4.022, -7.094], [8.033, 8.175, -7.025], [6.013, 0.002, -5.684], [6.03, 4.006, -5.663], [6.005, 8.037, -5.651], [1.966, 0.007, -5.654], [1.992, 4.012, -5.717], [2.031, 8.025, -5.648], [6.022, 10.037, -4.256], [6.022, 2.007, -4.256], [6.022, 6.022, -4.256], [2.007, 10.037, -4.256], [2.007, 2.007, -4.256], [2.007, 6.022, -4.256], [0.0, 10.037, -2.844], [0.0, 2.007, -2.844], [0.0, 6.022, -2.844], [4.015, 10.037, -2.844], [4.015, 2.007, -2.844], [4.015, 6.022, -2.844], [0.0, 0.0, -1.422], [8.029, 4.015, -1.422], [8.029, 8.029, -1.422], [4.015, 12.044, -1.422], [4.015, 4.015, -1.422], [4.015, 8.029, -1.422], [6.022, 0.0, 0.0], [6.022, 4.015, 0.0], [6.022, 8.029, 0.0], [2.007, 0.0, 0.0], [2.007, 4.015, 0.0], [2.007, 8.029, 0.0], [6.022, 10.037, 1.411], [6.022, 2.007, 1.411], [6.022, 6.022, 1.411], [2.007, 10.037, 1.411], [2.007, 2.007, 1.411], [2.007, 6.022, 1.411], [0.0, 10.037, 2.822], [0.0, 2.007, 2.822], [0.0, 6.022, 2.822], [4.015, 10.037, 2.822], [4.015, 2.007, 2.822], [4.015, 6.022, 2.822], [0.0, 0.0, 4.245], [8.029, 4.015, 4.245], [8.029, 8.029, 4.245], [4.015, 12.044, 4.245], [4.015, 4.015, 4.245], [4.015, 8.029, 4.245], [6.025, 0.047, 5.653], [6.021, 3.956, 5.652], [6.023, 8.026, 5.7], [2.011, 0.026, 5.683], [2.01, 3.978, 5.682], [2.01, 8.027, 5.645], [1.984, 6.017, 7.032], [2.05, 10.032, 7.037], [5.986, 5.936, 7.049], [6.069, 10.113, 7.056], [6.03, 2.0, 7.153], [2.015, 2.001, 7.172], [8.02, 5.907, 8.431], [4.04, 10.131, 8.449], [0.079, 10.024, 8.456], [3.953, 6.017, 8.456], [8.027, 1.945, 8.633], [4.036, 2.047, 8.635], [7.291, 7.964, 9.503], [4.794, 8.07, 9.504], [7.966, 4.001, 10.004], [3.895, 4.116, 10.015], [0.139, 11.921, 10.018], [4.104, 12.04, 10.019], [5.925, 4.6, 11.328], [6.153, 11.423, 11.347], [1.889, 4.034, 11.567], [2.152, 11.976, 11.59], [7.673, 7.84, 11.894], [4.469, 8.157, 11.901], [2.056, 7.994, 12.726], [5.532, 3.108, 13.16], [6.595, 0.87, 13.173], [0.742, 2.384, 13.323], [5.968, 6.436, 13.386], [6.178, 9.554, 13.388], [3.404, 1.532, 13.322], [3.172, 10.26, 13.438], [0.95, 5.73, 13.442], [0.645, 10.074, 14.053], [3.476, 5.914, 14.055], [7.239, 4.244, 14.674], [4.917, 11.728, 14.688], [2.338, 3.709, 14.808], [1.794, 0.228, 14.818], [7.631, 7.775, 14.858], [4.522, 8.21, 14.861], [2.062, 7.99, 15.595], [7.384, 11.979, 15.633], [4.772, 4.002, 15.637], [0.473, 2.323, 16.126], [3.183, 10.33, 16.211], [5.902, 6.324, 16.216], [3.658, 1.614, 16.13], [6.26, 9.655, 16.218], [0.946, 5.647, 16.21], [3.414, 5.981, 16.949], [6.082, 1.969, 16.958], [0.716, 9.999, 16.945], [2.249, 3.639, 17.674], [4.958, 11.67, 17.687], [7.634, 7.652, 17.718], [7.204, 4.31, 17.692], [1.88, 0.293, 17.673], [4.526, 8.328, 17.717], [4.727, 3.972, 18.501], [7.433, 12.008, 18.498], [2.066, 7.989, 18.516], [0.923, 5.678, 19.16], [3.597, 1.664, 19.142], [6.279, 9.692, 19.16], [0.534, 2.269, 19.138], [3.208, 10.303, 19.157], [5.883, 6.284, 19.169], [3.402, 5.978, 19.933], [6.082, 1.97, 19.895], [0.73, 9.999, 19.924], [7.2, 4.304, 20.576], [1.846, 0.297, 20.577], [4.519, 8.32, 20.585], [2.287, 3.633, 20.57], [4.963, 11.675, 20.576], [7.642, 7.661, 20.587], [2.061, 7.989, 21.354], [4.754, 3.974, 21.341], [7.416, 12.005, 21.339], [0.927, 5.662, 22.036], [3.611, 1.652, 22.021], [6.286, 9.673, 22.042], [5.886, 6.303, 22.046], [0.522, 2.291, 22.029], [3.196, 10.312, 22.028], [3.41, 5.976, 22.893], [6.076, 1.963, 22.924], [0.731, 10.0, 22.923], [7.596, 7.687, 23.547], [2.272, 3.65, 23.508], [4.909, 11.668, 23.508], [7.239, 4.277, 23.529], [1.894, 0.277, 23.503], [4.545, 8.314, 23.538]]}}], "notes_on_the_results": {"notes": ["in cells 1 and 2 the two interfaces together are rich in the semiconductor's anions, as the search could choose among a face's endings and add atoms; a real contact with fewer to draw on could have another barrier", "the search could add or remove atoms at the chemical potentials given, as if from a reservoir, and the interface energy includes what that gained; had the two crystals been their only source, with pure elements left over or the alloy's proportions shifted, the same cells would give 1.54 J/m², or less if those elements reacted in turn", "along (001) this ordered alloy is a stack of pure planes, and the search tried only three of each face's four endings, so which parent compound's layer meets the contact, and a surplus of up to a plane, may come from that limit or from only a slight preference"]}, "run_times": ["structure search with the learned potential PET-MAD, 3 runs (192 to 230 atoms): 995 to 1,926 s each on 16 vCPUs (AMD EPYC).", "r²SCAN relaxation in our DFT code, 2 runs (192 to 195 atoms): 314 to 486 s each on 60 vCPUs (AMD EPYC, Intel Xeon).", "r²SCAN single point in our DFT code (195 atoms): 494 s on 60 vCPUs (AMD EPYC).", "r²SCAN single point in our DFT code (192 atoms): 166 s on 60 vCPUs (AMD EPYC)."]}